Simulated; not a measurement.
{"formula": "BaPuF5", "space_group": "P4/mmm", "property": "magnetic ground state among collinear orders", "method": {"name": "r²SCAN", "program": "dft", "known_error": "On compounds of Ce, Yb and the actinides in our tests, it told rightly whether a magnet has a net moment or is an antiferromagnet in 29 of 41, and gave moments to 30 of 43 that have no magnetic order."}, "notes": ["The moments are spins alone, and a site's is that within a sphere whose radius is about 0.4 of its atom's shortest bond.", "The values with spin–orbit coupling rest on a further run, with no atom moved and the spins started along c. All the others leave it out. A small change in an actinide's spin doesn't show that the coupling matters little.", "A partly filled 5f shell has several states in r²SCAN, and a calculation can end in one that is up to 0.1 eV per atom above the lowest, with another gap and another ranking of the magnetic orders.", "The moments on plutonium are the spins alone, without the orbital moment, which opposes the spin and is usually as large or larger. The real moments on plutonium, and their order, may be quite different, or they may vanish. With five 5f electrons plutonium's real moment is about 1 μB at most, and with six it is zero, so a larger spin here doesn't mean a larger real moment.", "r²SCAN puts the filled 5f levels of plutonium too high and the empty ones too low, so the real gap may be much wider than r²SCAN's, as it was by 1.5 to 2 eV in our tests of three dioxides.", "The ground state's two gaps alone don't show whether spin–orbit coupling has inverted the bands.", "With spin–orbit coupling a gap in r²SCAN is usually too narrow, unless the bands are inverted, so it needn't be nearer the real one than the gap without."], "caution": "Some of these results are doubtful; see the notes after them.", "structure": {"cell": {"a": 4.012, "c": 6.556}, "sites": [["Ba", "1a", 0, 0, 0], ["Pu", "1d", 0.5, 0.5, 0.5], ["F", "1c", 0.5, 0.5, 0], ["F", "4i", 0, 0.5, 0.3024]], "relaxed_in": "r²SCAN", "starting_structure": "a calculated one from the Alexandria database"}, "values": {"magnetic_order": "antiferromagnetic", "kind_of_order_is_decided_in_this_method": true, "net_moment_μB_per_formula_unit": 0.0, "site_moments_μB": {"Pu": [4.48, -4.48]}, "with_spin_orbit": {"sizes_of_spin_moments_μB": {"Pu": 4.36}}, "without_it_on_the_same_k_points": {"sizes_of_spin_moments_μB": {"Pu": 4.48}}, "list_of_orders": [{"order": "the ground state's order (spins opposed in all of the Pu–Pu pairs at 4.01 Å and none at 6.56 Å)", "energy_meV_per_magnetic_atom": -5.0}, {"order": "spins opposed in all of the Pu–Pu pairs at 4.01 Å and all at 6.56 Å", "energy_meV_per_magnetic_atom": -4.6}, {"order": "spins opposed in half of the Pu–Pu pairs at 4.01 Å and none at 6.56 Å", "energy_meV_per_magnetic_atom": -2.6}, {"order": "spins opposed in half of the Pu–Pu pairs at 4.01 Å and all at 6.56 Å", "energy_meV_per_magnetic_atom": -2.4}, {"order": "parallel spins", "energy_meV_per_magnetic_atom": 0}]}, "ground_state": {"method": "r²SCAN", "program": "dft", "energy_above_hull_meV_per_atom": 8}, "notes_on_the_results": {"notes": ["By their coarse meshes of k-points, the list's energies can be several meV off.", "Spins are opposed in all of the Pu–Pu pairs at 4.01 Å and in none at 5.67 Å. The spins form alternating (110) layers, 2.8 Å apart.", "This is the lowest state found from six collinear starts. The list's distances and energies, per Pu, are from rougher runs with fewer k-points, on the structure relaxed from parallel spins. With the full k-points, and relaxed only where that promised a gain, this state lies 4.8 meV per Pu below parallel spins. Relaxing this order promised next to no gain, so its structure is the one to which the parallel start relaxed. The list leaves out further states, from 0.0 up."]}}